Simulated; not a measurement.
{"formula": "Sr2Au7Ge", "space_group": "P-4m2", "property": "plasma frequency and Fermi velocity", "method": {"name": "r²SCAN", "program": "The DFT code and BoltzTraP2 26.3.1", "known_error": "In our tests on 28 metals, its plasma frequencies missed the measured ones by 13% in the median and were mostly too high, most of all in the magnets Fe and FeSn, at 1.7 and 2.6 times the measured."}, "notes": ["BoltzTraP2 interpolated the bands from 576 irreducible k-points. The sums over the Fermi surface are at 300 K, without spin–orbit coupling. The plasma frequency is Drude's, unscreened. All electrons are taken to have one mean free path λ, which isn't calculated. Correlations that make electrons heavier are left out."], "values": {"plasma_frequency_eV": 4.22, "rms_fermi_velocity_1e5_m_per_s": 7.2, "resistivity_times_mean_free_path_1e-16_ohm_m2": 21.0, "lowest_plasma_frequency_eV": 3.2, "highest_plasma_frequency_eV": 4.64, "resistivity_times_mean_free_path_along_best_axis_1e-16_ohm_m2": 17.4, "resistivity_times_mean_free_path_along_worst_axis_1e-16_ohm_m2": 35.9}, "structure": {"cell": {"a": 4.212, "c": 12.646}, "sites": [["Sr", "2g", 0, 0.5, 0.25], ["Au", "1a", 0, 0, 0], ["Au", "1b", 0.5, 0.5, 0], ["Au", "1c", 0.5, 0.5, 0.5], ["Au", "2g", 0, 0.5, 0.6411], ["Au", "2g", 0, 0.5, 0.8526], ["Ge", "1d", 0, 0, 0.5]], "relaxed_in": "r²SCAN", "starting_structure": "a calculated one from the Alexandria database"}, "ground_state": {"method": "r²SCAN", "program": "dft", "energy_above_hull_meV_per_atom": 94, "magnetic_order": "none"}, "notes_on_the_results": {"notes": ["The plasma frequency is 4.64 eV in the ab plane and 3.20 along c, with a root mean square of 4.22. On their own k-mesh, these sums have 0.29 states per eV and atom at the Fermi level.", "The resistivity times λ is 17.4 × 10⁻¹⁶ Ω m² in the ab plane and 35.9 along c, with a harmonic mean of 21.0."]}, "run_times": {"this_property": ["r²SCAN single point with band energies (10 atoms, 196 k-points, bands at 45 k-points): 46 s on 4 vCPUs (Intel Xeon).", "r²SCAN single point with band energies, 6 runs (10 atoms, 196 k-points): from 10 s (bands at 105 k-points) to 84 s (bands at 320 k-points) on 16 vCPUs, summing to 5.2 min.", "BoltzTraP2, band interpolation and Boltzmann transport, 4 runs (10 atoms, 7 bands): from 5 s (45 irreducible k-points) to 7 s (576 irreducible k-points) on 4 vCPUs (AMD EPYC), summing to 23 s.", "Together these used 89 vCPU-minutes."]}}